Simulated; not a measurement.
{"formula": "ZrFeAl", "space_group": "Amm2", "property": "plasma frequency and Fermi velocity", "method": {"name": "r²SCAN", "program": "The DFT code and BoltzTraP2 26.3.1", "known_error": "In our tests on 28 metals, its plasma frequencies missed the measured ones by 13% in the median and were mostly too high, most of all in the magnets Fe and FeSn, at 1.7 and 2.6 times the measured."}, "notes": ["BoltzTraP2 interpolated the bands from 496 irreducible k-points. The sums over the Fermi surface are at 300 K, without spin–orbit coupling. The plasma frequency is Drude's, unscreened. All electrons are taken to have one mean free path λ, which isn't calculated. Correlations that make electrons heavier are left out.", "These are the figures of the magnetic order that is given, and can change much with that order.", "The remaining notes are on the crystal's structure and ground state.", "r²SCAN puts the magnetic metals Cr, Fe and Co too low in energy beside many of their compounds, so one that has been made can seem unstable, most of all where that element is among its competing phases.", "r²SCAN can give a metal moments that are too large, or that the real one lacks, and can choose the wrong order."], "caution": "The crystal's structure or ground state is in some doubt; see the notes after the results.", "values": {"plasma_frequency_eV": 2.38, "rms_fermi_velocity_1e5_m_per_s": 2.34, "resistivity_times_mean_free_path_1e-16_ohm_m2": 22.3, "lowest_plasma_frequency_eV": 2.25, "highest_plasma_frequency_eV": 2.48, "resistivity_times_mean_free_path_along_best_axis_1e-16_ohm_m2": 20.1, "resistivity_times_mean_free_path_along_worst_axis_1e-16_ohm_m2": 26.2, "spin_polarisation_of_current_percent": 3}, "structure": {"cell": {"a": 8.466, "b": 5.165, "c": 8.872}, "sites": [["Zr", "4c", 0.1802, 0, 0], ["Zr", "4c", 0.3055, 0, 0.3339], ["Fe", "2a", 0, 0, 0.4983], ["Fe", "2b", 0.5, 0, 0.834], ["Fe", "4d", 0, 0.2403, 0.2557], ["Al", "4c", 0.2419, 0, 0.6733], ["Al", "4e", 0.5, 0.2451, 0.078]], "relaxed_in": "r²SCAN", "starting_structure": "a calculated one from the Materials Project"}, "ground_state": {"method": "r²SCAN", "program": "dft", "energy_above_hull_meV_per_atom": 9, "magnetic_order": "ferrimagnetic", "kind_of_order_is_decided_in_this_method": false}, "notes_on_the_results": {"notes": ["The plasma frequency is 2.48 eV along b, 2.41 along c and 2.25 along a, with a root mean square of 2.38.", "The resistivity times λ is 20.1 × 10⁻¹⁶ Ω m² along b, 21.5 along c and 26.2 along a, with a harmonic mean of 22.3.", "The mean plasma frequency is 1.70 eV for the majority spin and 1.66 eV for the minority spin, which add in squares. In these sums the two spins have 0.39 and 0.25 states per eV and atom, with root-mean-square velocities of 2.15 and 2.60 × 10⁵ m/s. With one relaxation time, the current's spin polarisation is 3%, in favour of the majority spin.", "The remaining notes are on the crystal's structure and ground state.", "The magnetic order is undecided, since the lowest states are too close to rank with confidence."]}, "run_times": {"this_property": ["r²SCAN single point with band energies (12 atoms, 512 k-points, bands at 78 k-points, spin-polarised): 4 s on one H100 GPU.", "r²SCAN single point with band energies, 2 runs (12 atoms, 512 k-points, spin-polarised): 42 s (bands at 193 k-points) and 61 s (bands at 496 k-points) on 16 vCPUs (AMD EPYC).", "r²SCAN single point with band energies, 2 runs (12 atoms, 512 k-points, bands at 320 k-points, spin-polarised): 2.6 to 3.5 min each on 4 vCPUs (Intel Xeon 6975P-C).", "BoltzTraP2, band interpolation and Boltzmann transport, 3 runs (12 atoms, 15 bands): from 4 s (78 irreducible k-points) to 7 s (193 irreducible k-points) on 4 vCPUs (Intel Xeon), summing to 17 s.", "Together these used 53 vCPU-minutes and 4 s of an H100."]}}